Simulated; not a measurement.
{"formula": "(H3O)2ZrF6", "space_group": "C2/c", "property": "spin–orbit splittings at the band edges", "method": {"name": "r²SCAN with spin–orbit coupling", "program": "dft", "known_error": "In our tests on 11 semiconductors with no atom heavier than tellurium, r²SCAN's split-off energies were typically 5% under the measured ones (in Carrier and Wei, arXiv:cond-mat/0403409), while its gaps are usually too narrow, and its spin splittings have had only one test against measurement (Sakano et al., arXiv:1205.3005)."}, "notes": ["The bands, and so the gap, were made self-consistent with spin–orbit coupling, with no atom moved.", "The crystal has an inversion, which with time reversal keeps every level twofold, so no band's spins are split.", "Coordinates of k are in the reciprocal axes of the conventional cell.", "The remaining notes are on the crystal's structure and ground state.", "The gap in r²SCAN+rVV10 is typically 20 to 30% too narrow, by our tests."], "values": {"r²SCAN_gap_without_the_coupling_eV": 7.11, "r²SCAN_gap_with_the_coupling_eV": 7.11, "valence_top_at": "near k = (0.44, 0, −0.53)", "conduction_bottom_at": "zone-boundary point k = (0, 1, 0)", "valence_spin_splitting_meV": 0, "valence_spin_splitting_coefficient_α_eV_Å": 0, "conduction_spin_splitting_meV": 0, "conduction_spin_splitting_coefficient_α_eV_Å": 0}, "structure": {"cell": {"a": 6.892, "b": 12.484, "c": 6.662, "beta": 109.51}, "sites": [["Zr", "4e", 0, 0.0498, 0.25], ["O", "8f", 0.0688, 0.3227, 0.0011], ["H", "8f", 0.0846, 0.3184, 0.573], ["H", "8f", 0.1164, 0.2693, 0.1207], ["H", "8f", 0.1147, 0.3979, 0.0547], ["F", "8f", 0.0078, 0.0916, 0.5563], ["F", "8f", 0.1883, 0.1906, 0.3042], ["F", "8f", 0.2018, 0.5009, 0.1401]], "relaxed_in": "r²SCAN+rVV10", "starting_structure": "a calculated one from the Materials Project"}, "ground_state": {"method": "r²SCAN+rVV10", "program": "dft", "energy_above_hull_meV_per_atom": 0, "magnetic_order": "none"}, "notes_on_the_results": {"notes": ["Without the coupling, neither edge is a threefold level that lies clear of the other bands, so no split-off energy is given."]}, "run_times": {"this_property": ["r²SCAN single point (30 atoms, 36 k-points): 7 s on 4 vCPUs (AMD EPYC).", "r²SCAN single point (30 atoms, 135 k-points): 8 s on 16 vCPUs (AMD EPYC).", "r²SCAN single point with band energies, 2 runs (30 atoms, 36 k-points): 6 s (bands at 66 k-points) and 9 s (bands at 60 k-points) on 16 vCPUs (AMD EPYC).", "r²SCAN+SOC single point with band energies (30 atoms, 36 k-points, with a search for the band edges over many further k-points): 19 s on 16 vCPUs (AMD EPYC).", "Together these used 12 vCPU-minutes."]}}